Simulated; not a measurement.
{"property": "hyperfine couplings of a paramagnetic defect, as ESR and ENDOR would see them", "host": "4H-SiC", "formula": "SiC", "defect": "Cl on a site of C next to an interstitial N", "symbol": "Cl_C–N_i", "charge": -1, "spin_S": "1/2", "lies_on": "the hexagonal site of C", "method": "Every coupling is calculated by DFT, and not measured, in the plane-wave PAW program VASP 6.6.1 (a patched build), with the tensors as in Szász, Hornos, Marsman and Gali (Phys. Rev. B 88, 075202). Each is under its method's name: the screened hybrid HSE06; DD-PBE0, an unscreened hybrid with a share of 1/ε∞ = 0.151 of exact exchange (with ε∞ from r²SCAN in our DFT code); the meta-GGA r²SCAN; or the GGA PBEsol. With less exact exchange a trapped carrier tends to spread further. The cell has 160 sites, on r²SCAN's lattice from our DFT code, with the Γ point alone, a cutoff of 400 eV and the PAW files C, Cl_GW, N and Si_GW. The starting structure and the spin came from an earlier search over sites, shapes and spins, in r²SCAN and HSE06 in our DFT code. HSE06 relaxed it at that spin, aiming at forces under 0.05 eV/Å. Each method was then made self-consistent at that one structure and spin, from HSE06's orbitals. To show the one k-point's error, which is probably smaller in the hybrids, PBEsol was also run on a 2×2×2 Monkhorst–Pack mesh. The contact term includes VASP's perturbative term for the core's polarisation at C and N, which VASP finds with a GGA's potential in every method. It leaves out the frozen core's polarisation at Cl and Si. The calculation is scalar-relativistic, with no spin–orbit coupling, and so has no g shift and no orbital term. It has no vibrations either. Nuclear spins, moments and abundances are from EasySpin's table, after Stone (IAEA INDC(NDS)-0658 and 0650).", "lab_check": "For nuclei other than transition-metal guests' own, the method passed its check against 73 measured couplings of 45 centres: HSE06's median error in a coupling's size was 7%, with 65 within 30%. DD-PBE0's was 7%, r²SCAN's 10% and PBEsol's 19%. HSE06's median error in 16 measured quadrupole couplings' sizes was 8%, and 58 of 71 centres had the point group of their source's model. Signs weren't checked, and many of the measured values were read from abstracts or from others' tables. Another 8 measured centres have no finished calculation.", "known_error": "In tests in HSE06 on a few centres, the largest coupling of the atom with the most spin changed by up to 7% in a cell twice as large (5 centres, in SiC, AlN, Si₃N₄ and HfO₂), by up to 3% with a higher cutoff and finer grids (9 centres), and by under 1% when relaxed further (10). In the first two of those tests, weaker couplings changed by up to 11% and 6%. All of those were at the Γ point. For five more centres in smaller cells of InGaZnO₄, In₂O₃ and ZnO, three of them at a mean-value point, the higher cutoff and finer grids changed none by over 4%. In narrower gaps the spin reaches further, and the errors are larger: for Se⁺ in Si, in PBEsol, 512 sites on a mesh changed the nearest Si's coupling by about 20%, and a weaker one by over a factor of two. Each PAW file was tested on a few small radicals or free ions, against all-electron X2C in PySCF in the same functional, with the coupling's operator by our own code. Each isotope below has VASP's error in a for the worst test with s-like spin, and for the worst with pure p or d spin, whose a comes from polarisation alone, where there was such a test. Those errors are percentages of the all-electron HSE06 value, and a positive one lies on the side away from zero. With p or d spin, much of r²SCAN's and PBEsol's difference from HSE06 in a is this error in the core's treatment, so b and the atoms' spins compare the functionals more fairly. The field gradients weren't tested in that way. Quadrupole couplings of B, Zn, Ga, Ge and In may be somewhat off. Searching 61 defects again, with three times the random moves, found a lower state at 7 of their 183 stable charges (4%).", "definitions": "Couplings are for H = S·A·I, with the state's whole spin S, and include the sign of the isotope's magnetic moment. The isotropic part a is the contact term. The axial part b is half of the dipolar principal value of largest size, so an axial tensor has a + 2b along its axis and a − b across it. At g = 2, 28.0 MHz splits a line by 1 mT. Vzz is the electric field gradient's principal value of largest size, and η is |Vxx − Vyy|/|Vzz|. In the methods other than HSE06, b and Vzz are from the principal values whose axes lie nearest to HSE06's. An atom's spin is the net spin, in electrons, of all the space that is nearer to it than to any other atom, so a vacancy's is shared among its neighbours. The parts by angular momentum are those within its PAW sphere, which misses much of a diffuse orbital and can take in some of a neighbour's. Places are in Å from the defect's middle. They and the axes are in the Cartesian frame of the primitive cell below. A small v is a vacancy.", "structure_in_HSE06": {"in_words": "One Cl lies 0.87 Å from a 4-fold site of C, with 3 Si at 1.94 to 2.41 Å and 1 N at 2.16 Å. One N lies between the sites, with 3 Si at 1.77 to 1.85 Å and 1 Cl at 2.16 Å. Those two atoms are 2.16 Å apart. Of the host's other atoms, these have drawn together: Si–Si from 3.08 to 2.51 Å, Si–Si from 3.08 to 2.51 Å and Si–Si from 3.08 to 2.51 Å.", "atoms_as_element_x_y_z_spin": ["Cl -0.85 -0.49 0.45 0.01", "N 0.85 0.49 -0.45 0.00", "Si -0.01 0.00 -1.92 0.00", "Si 0.00 1.76 0.60 0.00", "Si 1.53 -0.87 0.60 0.00", "Si -2.46 -1.42 1.03 0.28", "C 3.12 -0.08 0.09 0.00", "C 1.48 2.75 0.09 0.00", "Si 1.40 2.58 -1.80 0.00", "Si 2.93 -0.07 -1.80 0.00", "C -1.84 -1.06 2.79 0.07", "C -0.16 1.75 -2.52 0.00", "C 1.43 -1.01 -2.52 0.00"]}, "spin_on_all_atoms_by_element": {"HSE06": {"C": 0.37, "Cl": 0.01, "N": 0.0, "Si": 0.61}, "DD-PBE0": {"C": 0.37, "Cl": 0.01, "N": 0.01, "Si": 0.61}, "r²SCAN": {"C": 0.37, "Cl": 0.01, "N": 0.0, "Si": 0.61}, "PBEsol": {"C": 0.37, "Cl": 0.02, "N": 0.01, "Si": 0.61}, "PBEsol on the mesh": {"C": 0.39, "Cl": 0.01, "N": 0.01, "Si": 0.58}}, "isotopes": {"³⁵Cl": {"I": "3/2", "γ/2π_MHz/T": 4.177, "Q_barn": -0.0817, "natural_abundance_percent": 75.78, "tests_on_radicals": {"with s-like spin": {"all_electron_a_in_HSE06_MHz": 75.1, "VASP's_error_percent": {"HSE06": 2, "r²SCAN": -10, "PBEsol": 9}}, "with pure p spin": {"all_electron_a_in_HSE06_MHz": -17.0, "VASP's_error_percent": {"HSE06": -28, "r²SCAN": 82, "PBEsol": -97}}, "VASP's_error_in_b_in_HSE06_percent": 0}}, "¹⁴N": {"I": "1", "γ/2π_MHz/T": 3.078, "Q_barn": 0.02044, "natural_abundance_percent": 99.632, "tests_on_radicals": {"with s-like spin": {"all_electron_a_in_HSE06_MHz": 127, "VASP's_error_percent": {"HSE06": 2, "r²SCAN": 13, "PBEsol": 5}}, "with pure p spin": {"all_electron_a_in_HSE06_MHz": 26.2, "VASP's_error_percent": {"HSE06": 6, "r²SCAN": 67, "PBEsol": 22}}, "VASP's_error_in_b_in_HSE06_percent": 3}}, "²⁹Si": {"I": "1/2", "γ/2π_MHz/T": -8.465, "natural_abundance_percent": 4.6832, "tests_on_radicals": {"with s-like spin": {"all_electron_a_in_HSE06_MHz": -416, "VASP's_error_percent": {"HSE06": 1, "r²SCAN": -5, "PBEsol": 2}}, "with pure p spin": {"all_electron_a_in_HSE06_MHz": -145, "VASP's_error_percent": {"HSE06": 3, "r²SCAN": -15, "PBEsol": 8}}, "VASP's_error_in_b_in_HSE06_percent": -1}}, "¹³C": {"I": "1/2", "γ/2π_MHz/T": 10.708, "natural_abundance_percent": 1.07, "tests_on_radicals": {"with s-like spin": {"all_electron_a_in_HSE06_MHz": 288, "VASP's_error_percent": {"HSE06": 1, "r²SCAN": 9, "PBEsol": 5}}, "with pure p spin": {"all_electron_a_in_HSE06_MHz": 83.2, "VASP's_error_percent": {"HSE06": 5, "r²SCAN": 40, "PBEsol": 19}}, "VASP's_error_in_b_in_HSE06_percent": 3}}}, "about_the_shells": "No symmetry was imposed on the runs. The approximate point group has those of the crystal's operations that keep the nearby atoms within 0.07 Å (0.2 Å in a flexible network, if its bonds match), and the main spins and their couplings within 15%, in HSE06 or on a mesh if one was run. Spins and tensors are averaged over it, since the supercell and its k-point often have less symmetry than the defect. Where they split like nuclei by more than that, the group found is too low. A shell is the nuclei of one element that lie about as far from the defect's middle and whose principal values match within about 5% of the largest, by symmetry or by chance. Its values are their mean, and its place, neighbours and axis are those of one of them. Only the defect's own atoms, those with the most spin and the most strongly coupled are given, and none that lies nearly as close to the defect's image in the next cell. The values are for one frozen structure, whose spin can be gathered on fewer atoms than ESR finds. A real centre that hops or tunnels between like distortions shows their average, and one on another of the host's sites may differ.", "approximate_point_group": "Cs", "shells": [{"nucleus": "³⁵Cl", "count": 1, "role": "the defect's own", "place_Å": "-0.85 -0.49 0.45", "from_the_nearest_atom_with_the_most_spin_Å": 1.94, "neighbours": "3 Si at 1.94 to 2.41 Å and 1 N at 2.16 Å", "spin_on_each_atom": {"HSE06": 0.013, "DD-PBE0": 0.013, "r²SCAN": 0.012, "PBEsol": 0.016, "PBEsol on the mesh": 0.015}, "spin_in_its_sphere_in_HSE06": {"s": 0.003, "p": 0.01}, "isotropic_a_MHz": {"HSE06": 23.7, "DD-PBE0": 22.7, "r²SCAN": 22.1, "PBEsol": 20.6, "PBEsol on the mesh": 16.9}, "axial_b_MHz": {"HSE06": 3.01, "DD-PBE0": 3.11, "r²SCAN": 2.83, "PBEsol": 3.39, "PBEsol on the mesh": 3.48}, "principal_values_in_HSE06_MHz": [29.7, 20.8, 20.6], "axis_of_b_in_HSE06": "0.69 0.40 -0.61", "quadrupole_coupling_eQVzz/h_MHz": {"HSE06": -12.6, "DD-PBE0": -12.8, "r²SCAN": -12.8, "PBEsol": -12.7, "PBEsol on the mesh": -12.5}, "η_in_HSE06": 0.87}, {"nucleus": "¹⁴N", "count": 1, "role": "the defect's own", "place_Å": "0.85 0.49 -0.45", "from_the_nearest_atom_with_the_most_spin_Å": 4.09, "neighbours": "3 Si at 1.77 to 1.85 Å", "spin_on_each_atom": {"HSE06": 0.004, "DD-PBE0": 0.005, "r²SCAN": 0.004, "PBEsol": 0.007, "PBEsol on the mesh": 0.009}, "spin_in_its_sphere_in_HSE06": {"p": 0.003}, "isotropic_a_MHz": {"HSE06": 1.11, "DD-PBE0": 1.16, "r²SCAN": 1.24, "PBEsol": 1.27, "PBEsol on the mesh": 1.06}, "core's_part_of_a_in_HSE06_MHz": -0.19, "axial_b_MHz": {"HSE06": 0.26, "DD-PBE0": 0.3, "r²SCAN": 0.28, "PBEsol": 0.42, "PBEsol on the mesh": 0.53}, "principal_values_in_HSE06_MHz": [1.63, 0.86, 0.85], "axis_of_b_in_HSE06": "0.74 0.42 -0.53", "quadrupole_coupling_eQVzz/h_MHz": {"HSE06": -2.16, "DD-PBE0": -2.08, "r²SCAN": -2.13, "PBEsol": -1.85, "PBEsol on the mesh": -1.86}, "η_in_HSE06": 0.11}, {"nucleus": "²⁹Si", "count": 1, "role": "the one with the most spin in HSE06", "place_Å": "-2.46 -1.42 1.03", "neighbours": "3 C at 1.90 Å, 1 Cl at 1.94 Å and 3 Si at 2.51 Å", "spin_on_each_atom": {"HSE06": 0.278, "DD-PBE0": 0.264, "r²SCAN": 0.277, "PBEsol": 0.225, "PBEsol on the mesh": 0.222}, "spin_in_its_sphere_in_HSE06": {"s": 0.042, "p": 0.076, "d": 0.032}, "isotropic_a_MHz": {"HSE06": -378, "DD-PBE0": -362, "r²SCAN": -364, "PBEsol": -332, "PBEsol on the mesh": -319}, "axial_b_MHz": {"HSE06": -29.8, "DD-PBE0": -27.7, "r²SCAN": -30.1, "PBEsol": -22.0, "PBEsol on the mesh": -21.8}, "principal_values_in_HSE06_MHz": [-437, -348, -348], "axis_of_b_in_HSE06": "0.83 0.48 -0.30"}, {"nucleus": "¹³C", "count": 3, "place_Å": "-1.84 -1.06 2.79", "from_the_nearest_atom_with_the_most_spin_Å": 1.9, "neighbours": "4 Si at 1.83 to 1.90 Å", "spin_on_each_atom": {"HSE06": 0.058, "DD-PBE0": 0.056, "r²SCAN": 0.057, "PBEsol": 0.051, "PBEsol on the mesh": 0.051}, "spin_in_its_sphere_in_HSE06": {"s": 0.008, "p": 0.024}, "isotropic_a_MHz": {"HSE06": 54.1, "DD-PBE0": 51.8, "r²SCAN": 58.0, "PBEsol": 45.2, "PBEsol on the mesh": 42.9}, "core's_part_of_a_in_HSE06_MHz": -3.68, "axial_b_MHz": {"HSE06": 4.62, "DD-PBE0": 4.49, "r²SCAN": 4.63, "PBEsol": 3.96, "PBEsol on the mesh": 4.09}, "principal_values_in_HSE06_MHz": [63.4, 49.6, 49.4], "axis_of_b_in_HSE06": "0.36 0.21 0.91"}, {"nucleus": "²⁹Si", "count": 2, "caution": "Some of these results are doubtful; see the notes after them.", "place_Å": "-4.92 -1.02 0.72", "from_the_nearest_atom_with_the_most_spin_Å": 2.51, "neighbours": "4 C at 1.84 to 1.90 Å and 1 Si at 2.51 Å", "spin_on_each_atom": {"HSE06": 0.044, "DD-PBE0": 0.043, "r²SCAN": 0.042, "PBEsol": 0.04, "PBEsol on the mesh": 0.036}, "spin_in_its_sphere_in_HSE06": {"s": 0.003, "p": 0.002, "d": 0.011}, "isotropic_a_MHz": {"HSE06": -28.1, "DD-PBE0": -28.7, "r²SCAN": -25.7, "PBEsol": -30.9, "PBEsol on the mesh": -19.7}, "axial_b_MHz": {"HSE06": -1.22, "DD-PBE0": -1.28, "r²SCAN": -1.07, "PBEsol": -1.37, "PBEsol on the mesh": -1.25}, "principal_values_in_HSE06_MHz": [-30.6, -27.0, -26.8], "axis_of_b_in_HSE06": "0.98 -0.04 0.21", "notes_on_the_results": {"caution": ["Between the one k-point and the mesh, PBEsol differs by over a third in this shell's largest hyperfine coupling, so every method is rough there."]}}, {"nucleus": "¹³C", "count": 2, "place_Å": "-0.18 -3.64 2.58", "from_the_nearest_atom_with_the_most_spin_Å": 3.54, "neighbours": "4 Si at 1.88 to 1.89 Å", "spin_on_each_atom": {"HSE06": 0.005, "DD-PBE0": 0.005, "r²SCAN": 0.005, "PBEsol": 0.006, "PBEsol on the mesh": 0.007}, "spin_in_its_sphere_in_HSE06": {"s": 0.003}, "isotropic_a_MHz": {"HSE06": 23.3, "DD-PBE0": 25.0, "r²SCAN": 23.5, "PBEsol": 29.9, "PBEsol on the mesh": 28.3}, "core's_part_of_a_in_HSE06_MHz": 0.62, "axial_b_MHz": {"HSE06": 0.24, "DD-PBE0": 0.23, "r²SCAN": 0.23, "PBEsol": 0.19, "PBEsol on the mesh": 0.33}, "principal_values_in_HSE06_MHz": [23.7, 23.1, 23.0], "axis_of_b_in_HSE06": "0.82 -0.51 0.27"}, {"nucleus": "¹³C", "count": 2, "place_Å": "-3.29 -3.70 2.62", "from_the_nearest_atom_with_the_most_spin_Å": 2.91, "neighbours": "4 Si at 1.86 to 1.90 Å", "spin_on_each_atom": {"HSE06": 0.029, "DD-PBE0": 0.028, "r²SCAN": 0.028, "PBEsol": 0.027, "PBEsol on the mesh": 0.027}, "spin_in_its_sphere_in_HSE06": {"s": 0.003, "p": 0.004}, "isotropic_a_MHz": {"PBEsol": 18.6, "PBEsol on the mesh": 11.8}, "core's_part_of_a_in_HSE06_MHz": -0.47, "axial_b_MHz": {"HSE06": 1.63, "DD-PBE0": 1.57, "r²SCAN": 1.68, "PBEsol": 1.42, "PBEsol on the mesh": 1.64}, "principal_values_in_HSE06_MHz": [23.2, 18.5, 18.2], "axis_of_b_in_HSE06": "0.12 0.86 -0.49"}, {"nucleus": "¹³C", "count": 2, "place_Å": "-6.40 -0.09 0.08", "from_the_nearest_atom_with_the_most_spin_Å": 4.27, "neighbours": "4 Si at 1.85 to 1.89 Å", "spin_on_each_atom": {"HSE06": 0.01, "DD-PBE0": 0.01, "r²SCAN": 0.01, "PBEsol": 0.01, "PBEsol on the mesh": 0.01}, "spin_in_its_sphere_in_HSE06": {"s": 0.002, "p": 0.004}, "isotropic_a_MHz": {"PBEsol": 15.9, "PBEsol on the mesh": 11.5}, "core's_part_of_a_in_HSE06_MHz": -0.48, "axial_b_MHz": {"HSE06": 0.83, "DD-PBE0": 0.81, "r²SCAN": 0.82, "PBEsol": 0.72, "PBEsol on the mesh": 0.83}, "principal_values_in_HSE06_MHz": [15.8, 13.4, 13.1], "axis_of_b_in_HSE06": "0.61 -0.40 0.68"}], "agreement_between_methods": {"about": "Each is against HSE06. The overlap is 1 − Σ|s − s′|/Σ(|s| + |s′|) over all atoms, and is 1 where their spins are the same. The counts and the mean are over the shells above that have a principal value of 5 MHz or more in HSE06, and the mean is of the changes' sizes, in the principal value whose axis lies nearest to that of HSE06's largest.", "DD-PBE0": {"overlap_of_the_atoms'_spins": 0.98, "shells_with_the_same_sign_of_a": "7 of 7", "same_strongest_shell": true, "mean_change_in_the_largest_principal_value_percent": 4}, "r²SCAN": {"overlap_of_the_atoms'_spins": 0.99, "shells_with_the_same_sign_of_a": "7 of 7", "same_strongest_shell": true, "mean_change_in_the_largest_principal_value_percent": 6}, "PBEsol": {"overlap_of_the_atoms'_spins": 0.91, "shells_with_the_same_sign_of_a": "7 of 7", "same_strongest_shell": true, "mean_change_in_the_largest_principal_value_percent": 13}}, "host_crystal": {"space_group": "P6_3mc", "primitive_cell_Å": ["3.0779 0.0000 0.0000", "-1.5390 2.6655 0.0000", "0.0000 0.0000 10.0772"], "supercell_matrix": [[0, 4, 0], [2, -1, -1], [-5, -2, 0]], "nearest_image_Å": 12.3}, "run_times": ["a rough start in PBEsol or PBEsol+U, an HSE06 relaxation, and the couplings in HSE06 and then in the three other methods, and in PBEsol on a mesh, in VASP (161 atoms): 4,376 s on 16 vCPUs (AMD EPYC)."]}